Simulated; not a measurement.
{"formula": "CeSm3N4", "space_group": "Cmmm", "property": "magnetic ground state among collinear orders", "method": {"name": "r²SCAN", "program": "our DFT code", "known_error": "On compounds of Ce, Yb and the actinides in our tests, it told rightly whether a magnet has a net moment or is an antiferromagnet in 29 of 41, and gave moments to 30 of 43 that have no magnetic order. Its competing phases and elements may have used any of our builds. Put on one zero, their energies agreed within 0.13 meV per atom in nine of ten, but about one magnetic run in fifty ended in another state."}, "notes": ["The moments are spins alone, and a site's is that within a sphere whose radius is about 0.4 of its atom's shortest bond.", "Sm is calculated as trivalent, with its 4f electrons held in the core, so their moment and levels are left out. Its PAW file is pslibrary's, regenerated with an added f projector that was set by agreement with VASP.", "r²SCAN leaves the 4f electron of trivalent Ce at the Fermi level, which can make an insulator a metal. A partly filled 4f shell has several states in r²SCAN, and a calculation can end in one that is up to 0.1 eV per atom above the lowest.", "r²SCAN can give a metal moments that are too large, or that the real one lacks, and can choose the wrong order.", "The moment on Ce is the spin alone, without the orbital moment, which opposes the spin and is usually larger."], "caution": "Some of these results are doubtful; see the notes after them.", "structure": {"cell": {"a": 7.152, "b": 10.091, "c": 3.576}, "sites": [["Ce", "2a", 0, 0, 0], ["Sm", "2b", 0.5, 0, 0], ["Sm", "4f", 0.25, 0.25, 0.5], ["N", "4h", 0.2467, 0, 0.5], ["N", "4i", 0, 0.247, 0]], "relaxed_in": "r²SCAN", "starting_structure": "a calculated one from the Alexandria database"}, "values": {"magnetic_order_without_the_4f_moments_of_Sm": "antiferromagnetic", "kind_of_order_is_decided_in_this_method": false, "net_moment_without_the_4f_moments_of_Sm_μB_per_formula_unit": 0.0, "site_moments_without_the_4f_moments_of_Sm_μB": {"Ce": [0.44, -0.44]}, "list_of_orders": [{"order": "the ground state's order (spins opposed in none of the Ce–Ce pairs at 3.58 Å and all at 6.18 Å)", "energy_meV_per_magnetic_atom": -2.4}, {"order": "parallel spins", "energy_meV_per_magnetic_atom": 0}, {"order": "spins opposed in half of the Ce–Ce pairs at 3.58 Å and none at 6.18 Å", "energy_meV_per_magnetic_atom": 1.4}, {"order": "spins opposed in half of the Ce–Ce pairs at 3.58 Å and half at 6.18 Å", "energy_meV_per_magnetic_atom": 1.5}, {"order": "spins opposed in all of the Ce–Ce pairs at 3.58 Å and none at 6.18 Å", "energy_meV_per_magnetic_atom": 6.7}]}, "ground_state": {"method": "r²SCAN", "program": "our DFT code", "energy_above_hull_meV_per_atom": 4}, "notes_on_the_results": {"notes": ["By their coarse meshes of k-points, the list's energies can be several meV off.", "The magnetic order is undecided, since the lowest states are too close to rank with confidence. One of them has a net moment of 0.5 μB per formula unit, and the values are for another. Spins are parallel out to 3.58 Å, and opposed in all of the Ce–Ce pairs at 6.18 Å and in 2/3 at 7.15 Å. The spins form alternating (010) layers, 5.0 Å apart.", "This is the lowest state found from ten collinear starts. The list's distances and energies, per Ce, are from rougher runs with fewer k-points, on the structure relaxed from parallel spins. With the full k-points, and relaxed only where that promised a gain, this state lies 0.4 meV per Ce below parallel spins. Relaxing this order promised next to no gain, so its structure is the one to which the parallel start relaxed. The list leaves out further states, from +1.9 up."]}}